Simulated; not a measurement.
{"material": "Fm-3m Pt(111) on P6₃/mmc Nb₂AlC(0001)", "family": "joints between two conductors", "design": {"substrate": "Nb2AlC", "film": "Pt", "fit": 1}, "method": "One abrupt interface between two stoichiometric slabs in vacuum, at 0 K, with the film strained to the substrate. Each crystal was relaxed beforehand in r²SCAN+rVV10 in VASP. The learned potential PET-MAD ranked its faces and endings, and with D3 chose the arrangement, and but for a ferromagnet set the film's thinning and inner displacements and each slab's far face, which DFT holds as they are. r²SCAN+rVV10 in our DFT code (PAW, 480 eV, dipole correction) relaxed up to 6 Å on each side of the interface, and the same atoms of each slab alone, for up to three pairs of endings. The values are those of the pair with the highest work of separation less what its two cuts cost in the potential.", "check_against_measurements": {"summary": "The works were compared with published values for 30 pairs. The 6 pairs of solid elements, whose values rest on estimated surface energies, were 0.27 J/m² off (root mean square), but the 24 of a metal on a carbide, nitride or boride, mostly measured as liquid drops and then raised by 28% (the median by which the solid metals' calculated surface energies exceed their liquids' measured surface tensions), were 1.3 J/m² too high on average, and their differences hardly beat predicting none (1.15 against 1.26 J/m²). The work functions of 41 faces, nearly all of elements, were 0.31 eV off, and 0.11 eV too low on average. Works between other compounds, and the distance, are unchecked. About a fifth of the library was added after this comparison: most of its magnets, ordered alloys and semimetals, every crystal of over 24 atoms, and those with Pr, Nd or a noble gas.", "properties": {"work of separation": {"bar": "missed, with an error in a change of 1.18 J/m², against a bar of 0.45 and 1.44 for predicting no change", "least_change_taken_as_resolved": "1.45 J/m²"}, "contact potential": {"bar": "missed, with an error in a change of 0.41 eV, against a bar of 0.30 and 0.82 for predicting no change", "least_change_taken_as_resolved": "0.45 eV"}}}, "known_limit": "Where a line on other endings gives only their values, their warnings weren't printed. Such an ending may have a field, charge in its bands, next to no gap or rearranged atoms, as about half of those in a test of junctions did.", "warnings": ["Nothing tests whether the two crystals would react, or whether this interface could be grown. Other faces, endings or oxygen contents can give very different values."], "substrate": {"formula": "Nb2AlC", "space_group": "P6_3/mmc", "lattice_lengths_A": [3.097, 3.097, 13.922], "face": "(0001)", "cells_in_the_ending": 1, "outer_planes_before_relaxing": "Nb, C at 1.3 Å, Nb at 2.5 Å", "bare_work_function_eV": 4.83}, "film": {"formula": "Pt", "space_group": "Fm-3m", "lattice_lengths_A": [3.935, 3.935, 3.935], "face": "(111)", "cells_in_the_ending": 1, "outer_planes_before_relaxing": "Pt, Pt at 2.3 Å", "bare_work_function_eV": 5.87}, "fit": "9 cells of Pt(111) on 7 of Nb₂AlC(0001), with [01-1] along [5-4-10], in 58.1 Å² and 110 atoms; the film is strained by −1.9% and −1.9% in the plane and +2.7% along its normal", "values": {"work_of_separation_J_per_m2": 6.01, "shortest_distance_across_A": 2.53, "contact_potential_eV": 1.03}, "standard_errors": {}, "definitions": {"work_of_separation_J_per_m2": "The energy to part the interface into two relaxed slabs, with the film still strained.", "shortest_distance_across_A": "The shortest distance between an atom of the substrate and one of the film.", "contact_potential_eV": "The film's work function less the substrate's, on the bare faces that join."}, "search": ["the learned potential PET-MAD, with D3's dispersion, relaxed 32 placings of 2 pairs of endings, and has a work of separation of 6.26 J/m² for this one", "Nb₂AlC ends, before relaxing and in one cell of its face, in Nb, C at 1.3 Å, Nb at 2.5 Å"], "other_endings": ["in the same DFT with Nb₂AlC ending in Al, Nb at 2.2 Å, which ranks 0.83 J/m² behind: contact potential +1.65 eV and work of separation 5.17 J/m²"], "bonding": "shortest distance across 2.53 Å (Pt–Nb, the film's atom first); contacts within 1.17 times their covalent radii and 0.7 Å of both atoms' shortest: Pt–Nb 32.7 per nm² at 2.53–3.29 Å", "structure": {"cell_A": [[-1.548, 8.045, 0.0], [-6.193, -5.363, 0.0], [0.0, 0.0, 40.32]], "symbols": "Al Nb C Nb Al Nb C Nb Al Nb C Nb Al Nb C Nb Al Nb C Nb Al Nb C Nb Al Nb C Nb Al Nb C Nb Al Nb C Nb Al Nb C Nb Al Nb C Nb Al Nb C Nb Al Nb C Nb Al Nb C Nb Pt Pt Pt Pt Pt Pt Pt Pt Pt Pt Pt Pt Pt Pt Pt Pt Pt Pt Pt Pt Pt Pt Pt Pt Pt Pt Pt Pt Pt Pt Pt Pt Pt Pt Pt Pt Pt Pt Pt Pt Pt Pt Pt Pt Pt Pt Pt Pt Pt Pt Pt Pt Pt Pt", "substrate_atoms": 56, "positions_from_the_learned_potential_A": [[-4.64, -0.9, 7.32], [-3.1, -1.79, 9.54], [-4.65, -2.68, 10.77], [-4.64, -0.89, 12.02], [-3.1, -1.79, 14.25], [-4.64, -0.89, 16.5], [-4.61, -2.69, 17.72], [-3.03, -1.78, 18.97], [-6.19, 1.79, 7.32], [-4.65, 0.89, 9.54], [-6.19, 0.0, 10.77], [-6.19, 1.79, 12.02], [-4.64, 0.89, 14.25], [-6.2, 1.78, 16.49], [-6.18, -0.01, 17.79], [-4.65, 0.96, 18.98], [-3.09, 1.79, 7.32], [-1.55, 0.89, 9.54], [-3.1, 0.0, 10.77], [-3.1, 1.79, 12.02], [-1.55, 0.89, 14.25], [-3.08, 1.79, 16.49], [-3.12, 0.01, 17.76], [-1.55, 0.92, 18.96], [-4.64, 4.47, 7.32], [-3.1, 3.57, 9.54], [-4.65, 2.68, 10.77], [-4.64, 4.47, 12.02], [-3.1, 3.58, 14.25], [-4.65, 4.46, 16.48], [-4.65, 2.69, 17.71], [-3.12, 3.57, 18.96], [-6.19, -3.58, 7.32], [-6.19, 3.57, 9.54], [-0.0, 0.0, 10.77], [-6.19, -3.58, 12.02], [-6.19, 3.58, 14.25], [-6.19, -3.59, 16.48], [-1.56, 8.01, 17.76], [-6.23, 3.58, 18.95], [-1.54, 4.47, 7.32], [-6.19, -1.79, 9.54], [-1.55, 2.68, 10.77], [-1.55, 4.47, 12.02], [-6.19, -1.79, 14.25], [-1.53, 4.46, 16.49], [-1.54, 2.7, 17.75], [-6.13, -1.85, 18.97], [-1.54, -0.9, 7.32], [-1.55, 6.26, 9.54], [-3.1, 5.36, 10.77], [-1.55, -0.89, 12.02], [-1.55, 6.26, 14.25], [-1.55, -0.88, 16.48], [-3.1, 5.35, 17.69], [-1.59, 6.19, 18.97], [-6.15, 0.23, 33.0], [-1.51, 5.3, 30.65], [-4.6, 0.53, 28.33], [-6.16, 0.24, 26.04], [-1.54, 5.34, 23.69], [-6.75, -1.17, 21.32], [-2.54, 6.49, 33.0], [-2.54, -1.85, 30.65], [-7.18, 1.42, 28.33], [-2.55, 6.5, 26.01], [-2.56, -1.84, 23.65], [-3.08, 5.07, 21.18], [-3.57, -0.66, 33.0], [-5.12, -0.96, 30.65], [-2.02, -0.37, 28.33], [-3.58, -0.66, 26.03], [-5.14, -0.96, 23.73], [-4.17, -2.16, 21.25], [-6.67, 2.92, 33.0], [-0.47, -0.07, 30.65], [-5.12, 3.21, 28.33], [-6.67, 2.92, 26.01], [-0.48, -0.03, 23.64], [-7.12, 1.53, 21.31], [-1.51, 1.13, 33.0], [-3.06, 0.83, 30.65], [-6.15, -3.94, 28.33], [-1.51, 1.13, 26.01], [-3.05, 0.84, 23.69], [-2.03, -0.38, 21.21], [-4.09, 2.02, 33.0], [-5.64, 1.72, 30.65], [-2.54, 2.32, 28.33], [-4.09, 2.03, 26.03], [-5.63, 1.75, 23.72], [-4.61, 0.49, 21.43], [-5.64, -2.45, 33.0], [-0.99, 2.62, 30.65], [-4.09, -2.15, 28.33], [-5.64, -2.45, 26.02], [-1.01, 2.63, 23.65], [-6.18, -3.89, 21.16], [-2.03, 3.81, 33.0], [-3.57, 3.51, 30.65], [-6.67, -1.26, 28.33], [-2.03, 3.82, 26.01], [-3.57, 3.54, 23.65], [-2.54, 2.29, 21.2], [-4.61, 4.7, 33.0], [-4.6, -3.64, 30.65], [-3.06, 5.0, 28.33], [-4.61, 4.71, 26.01], [-4.61, -3.63, 23.64], [-5.04, 3.21, 21.22]], "relaxed_positions_A": [[-4.64, -0.9, 7.32], [-3.1, -1.79, 9.54], [-4.65, -2.68, 10.77], [-4.64, -0.89, 12.02], [-3.1, -1.79, 14.25], [-4.65, -0.89, 16.51], [-4.63, -2.7, 17.73], [-3.05, -1.79, 18.97], [-6.19, 1.79, 7.32], [-4.65, 0.89, 9.54], [-6.19, 0.0, 10.77], [-6.19, 1.79, 12.02], [-4.64, 0.89, 14.25], [-6.21, 1.77, 16.51], [-6.19, -0.01, 17.8], [-4.66, 0.95, 18.99], [-3.09, 1.79, 7.32], [-1.55, 0.89, 9.54], [-3.1, 0.0, 10.77], [-3.1, 1.79, 12.02], [-1.55, 0.89, 14.25], [-3.1, 1.78, 16.5], [-3.13, 0.0, 17.77], [-1.54, 0.91, 18.98], [-4.64, 4.47, 7.32], [-3.1, 3.57, 9.54], [-4.65, 2.68, 10.77], [-4.64, 4.47, 12.02], [-3.1, 3.58, 14.25], [-4.65, 4.46, 16.48], [-4.65, 2.68, 17.72], [-3.14, 3.58, 18.97], [-6.19, -3.58, 7.32], [-6.19, 3.57, 9.54], [-0.0, 0.0, 10.77], [-6.19, -3.58, 12.02], [-6.19, 3.58, 14.25], [-6.2, -3.59, 16.49], [-1.55, 8.01, 17.77], [-6.22, 3.58, 18.96], [-1.54, 4.47, 7.32], [-6.19, -1.79, 9.54], [-1.55, 2.68, 10.77], [-1.55, 4.47, 12.02], [-6.19, -1.79, 14.25], [-1.54, 4.46, 16.51], [-1.55, 2.7, 17.76], [-6.15, -1.84, 18.99], [-1.54, -0.9, 7.32], [-1.55, 6.26, 9.54], [-3.1, 5.36, 10.77], [-1.55, -0.89, 12.02], [-1.55, 6.26, 14.25], [-1.55, -0.89, 16.5], [-3.11, 5.35, 17.69], [-1.6, 6.19, 19.0], [-6.15, 0.25, 33.0], [-1.51, 5.31, 30.64], [-4.6, 0.54, 28.33], [-6.15, 0.28, 26.03], [-1.53, 5.34, 23.7], [-6.78, -1.17, 21.34], [-2.54, 6.5, 33.0], [-2.54, -1.84, 30.64], [-7.18, 1.44, 28.33], [-2.54, 6.55, 26.01], [-2.56, -1.84, 23.66], [-3.11, 5.05, 21.22], [-3.57, -0.65, 33.0], [-5.12, -0.95, 30.64], [-2.02, -0.35, 28.33], [-3.57, -0.62, 26.02], [-5.14, -0.96, 23.73], [-4.2, -2.17, 21.27], [-6.67, 2.93, 33.0], [-0.47, -0.05, 30.64], [-5.12, 3.22, 28.33], [-6.66, 2.96, 26.01], [-0.47, -0.04, 23.65], [-7.11, 1.51, 21.34], [-1.51, 1.14, 33.0], [-3.06, 0.84, 30.64], [-6.15, -3.93, 28.33], [-1.49, 1.18, 26.0], [-3.03, 0.84, 23.7], [-2.03, -0.4, 21.23], [-4.09, 2.03, 33.0], [-5.64, 1.74, 30.64], [-2.54, 2.33, 28.33], [-4.06, 2.08, 26.02], [-5.61, 1.75, 23.73], [-4.6, 0.48, 21.47], [-5.64, -2.43, 33.0], [-0.99, 2.63, 30.64], [-4.09, -2.14, 28.33], [-5.63, -2.42, 26.02], [-1.0, 2.63, 23.64], [-6.18, -3.91, 21.17], [-2.03, 3.82, 33.0], [-3.57, 3.52, 30.64], [-6.67, -1.25, 28.33], [-2.01, 3.86, 26.01], [-3.55, 3.54, 23.66], [-2.54, 2.27, 21.22], [-4.61, 4.72, 33.0], [-4.6, -3.63, 30.64], [-3.06, 5.01, 28.33], [-4.59, 4.75, 26.01], [-4.6, -3.64, 23.65], [-5.04, 3.19, 21.25]], "largest_force_eV_per_A": 0.017}, "run_times": ["structure search with the learned potential PET-MAD and D3 (110 atoms): 135 s on 16 vCPUs (AMD EPYC).", "r²SCAN+rVV10 relaxation of a slab in our DFT code, 5 runs (54 to 110 atoms): 24 to 276 s each on 16 vCPUs (AMD EPYC).", "r²SCAN+rVV10 single point of a slab in our DFT code, 5 runs (54 to 110 atoms): 53 to 432 s each on 16 vCPUs (AMD EPYC)."]}